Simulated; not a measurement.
{"formula": "InP", "space_group": "P6_3mc", "property": "point defect", "of": {"defect": "S on P's site"}, "method": {"name": "r²SCAN+rVV10 supercell at one k-point, searched from several starting structures in PBEsol, corrected for its size, and set against HSE06's band edges", "program": "VASP 6.6.1, with our DFT code for the band edges and the permittivity, and pydefect 0.10.1 for the correction", "known_error": "Twenty donors' levels were 0.15 eV from measured ones on average, but the seven deeper than 0.1 eV were 0.4 off and the worst 1.4; formation energies were 0.5 eV off for Schottky and Frenkel pairs, nearly all in halides, and a like calculation of neutral oxygen vacancies was 0.8 eV off."}, "notes": ["Charges from +1 to −3 were calculated, in a supercell of 48 atoms whose images lie 10.8 Å apart. There, at one mean-value k-point, away from Γ, VASP relaxed 18 defect structures with PBEsol, and then, with r²SCAN+rVV10, the best at each charge that the defect held. A relaxation stops, often at its first step in the second functional, once it is predicted to gain under 4 meV more in the first or 8 meV in the second, and that gain is counted. One that runs out of steps may have up to 50 meV left. The size correction (after Kumagai and Oba) uses a static permittivity of 11.8 to 12.5 by axis.", "Only the nearest neighbours are listed, so longer bonds may be left out.", "The remaining notes are on the crystal's structure and ground state.", "The gap in r²SCAN+rVV10 is typically 20 to 30% too narrow, by our tests."], "caution": "Some of these results are doubtful; see the notes after them.", "structure": {"cell": {"a": 4.155, "c": 6.82}, "sites": [["In", "2b", "1/3", "2/3", 0], ["P", "2b", "1/3", "2/3", 0.3745]], "relaxed_in": "r²SCAN+rVV10", "starting_structure": "a calculated one from the Open Quantum Materials Database"}, "values": {"host_band_gap_eV": 1.48, "stable_charges": [1, 0], "transition_levels": [{"charges": "+1/0", "above_valence_band_eV": 1.47, "below_conduction_band_eV": 0.01, "kind": "shallow donor"}], "formation_energy_with_fermi_level_at_valence_band_top_eV": {"+1": -0.68, "0": 0.79}, "formation_energy_with_fermi_level_in_mid_gap_eV": 0.06, "growth_for_these_energies": {"favours_the_defect": "most", "chemical_potentials_from_elements_at_0_K_eV": {"S": -1.41, "P": -0.7}, "in_equilibrium_with": ["solid InS from the Materials Project"]}}, "measured": ["Measured on InP (F-43m): defect level below the conduction band 7 meV (for S, donor)."], "ground_state": {"method": "r²SCAN+rVV10", "program": "our DFT code", "energy_above_hull_meV_per_atom": 0, "magnetic_order": "none"}, "notes_on_the_results": {"notes": ["Aligned by the mean electrostatic potential, HSE06's valence-band top lies 0.22 eV below r²SCAN+rVV10's, and its conduction-band bottom 0.12 eV above r²SCAN+rVV10's, whose gap is 1.13 eV with the supercell's settings. Unless it is said below, a deep level stays put while those edges move, so its depth changes by that edge's shift.", "The level (+1/0) is shallow: no deeper state of its electron was found by a search that began in PBEsol, and a hydrogen-like model with a calculated band mass of 0.1 free-electron masses binds it by under 0.01 eV.", "At a charge of +1, it has 4 In at 2.63 Å, where P had 4 In at 2.55 Å.", "With the Fermi level at the valence-band top, the formation energy is 3.13 eV at a charge of −1, 5.38 eV at −2 and 7.45 eV at −3. By these runs those charges are never stable, and in a larger cell the defect may not keep them.", "With the Fermi level less than 0.68 eV above the valence-band top its energy is below zero, so it would form until it had pushed the Fermi level back.", "Another form of this crystal is 5 meV per atom lower, so this one may be unstable to a distortion that this supercell can't hold."]}, "run_times": {"this_property": ["Our DFT code, r²SCAN single point, 2 runs (4 atoms): 5 s (144 k-points) and 6 s (486 k-points) on 4 vCPUs (AMD EPYC).", "Our DFT code, r²SCAN single point with band energies, 3 runs (4 atoms): from 6 s (245 k-points, bands at 4 k-points) to 9 s (144 k-points, bands at 3 k-points) on 4 vCPUs, summing to 23 s.", "Our DFT code, HSE06 single point (4 atoms, 196 k-points): 13 s on 16 vCPUs (AMD EPYC).", "Our DFT code, r²SCAN DFPT Γ-point phonons, permittivity and Born charges with their ground state (4 atoms, 320 k-points, 847-point k-mesh for the density and further k-points of its own for the field's response): 73 s on 4 vCPUs (AMD EPYC).", "pydefect, finite-size charge corrections, 19 runs: 1 to 3 s each on 4 vCPUs (AMD EPYC), summing to 35 s.", "Its runs, timed or not, include those on the perfect crystal, and any on an element, but not those behind its hull of competing phases."]}}